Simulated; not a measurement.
{"formula": "CeCd", "space_group": "P4/mmm", "property": "surface energy and work function", "of": {"face": "(1 0 0)", "termination": "half a plane of Ce, with Cd at 1.90 Å beneath it as cut"}, "method": {"name": "r²SCAN on a slab", "program": "dft"}, "notes": ["The cut leaves half of one plane on each side, and a face that ends in a whole plane can have very different values.", "The cut breaks 26.0 Ce–Cd (3.37 Å) and 13.0 Ce–Ce (3.81 Å) bonds per nm², for the two new faces together.", "The slab is bare and stoichiometric. A learned potential (PET-OMat) chose its cut and starting positions, from which r²SCAN relaxed it, with its middle held.", "The remaining notes are on the crystal's structure and ground state.", "r²SCAN leaves the 4f electron of trivalent Ce at the Fermi level, which can make an insulator a metal. A partly filled 4f shell has several states in r²SCAN, and a calculation can end in one that is up to 0.1 eV per atom above the lowest.", "r²SCAN can give a metal moments that are too large, or that the real one lacks, and can choose the wrong order."], "caution": "Some of these results are doubtful; see the notes after them.", "structure": {"cell": {"a": 3.805, "c": 4.045}, "sites": [["Ce", "1a", 0, 0, 0], ["Cd", "1d", 0.5, 0.5, 0.5]], "relaxed_in": "r²SCAN", "starting_structure": "a measured one from the Crystallography Open Database", "slab": {"atoms": 32, "thickness_A": 15.2, "surface_cell": {"a": 7.61, "b": 8.09, "gamma": 90.0}}}, "values": {"surface_energy_J_per_m2": null, "work_function_eV": null}, "ground_state": {"method": "r²SCAN", "program": "dft", "energy_above_hull_meV_per_atom": 12, "magnetic_order": "antiferromagnetic"}, "notes_on_the_results": {"notes": ["Those differ slightly, which adds to the error of any difference between the runs, and can by itself fail a check.", "The slab, or the cell that it's set against, may not have kept the crystal's state of spins and orbitals. So its figures are unreliable, and none is given as a value.", "The remaining notes are on the crystal's structure and ground state.", "The crystal's relaxation began in space group Pm-3m with 2 atoms in the primitive cell, and didn't keep that symmetry."], "on_the_method": {"known_error": "None applies, since it gives no value."}}, "run_times": {"this_property": ["The learned potential PET-OMat, first guess at the structure, which DFT may not use (4 atoms): 7 s on 4 vCPUs (AMD EPYC).", "The learned potential PET-OMat, screening and relaxations of candidate slabs, 3 runs (at most 96 atoms): from 32 s (1 face) to 3.4 min (12 faces) on 16 vCPUs (AMD EPYC), summing to 4.8 min.", "r²SCAN relaxation in a fixed cell (40 atoms, 25 k-points, spin-polarised, cell with vacuum, 13 steps): 36 min on 16 vCPUs (Intel Xeon).", "r²SCAN single point (40 atoms, 49 k-points, spin-polarised, cell with vacuum): 20 min on 16 vCPUs (Intel Xeon).", "r²SCAN single point (4 atoms, 2,058 k-points, spin-polarised): 9.7 min on 4 vCPUs (Intel Xeon).", "r²SCAN relaxation in a fixed cell, 2 runs (spin-polarised, cell with vacuum): 4.1 min (8 atoms, 100 k-points, 3 steps) and 19 min (32 atoms, 25 k-points, 7 steps) on 16 vCPUs (Intel Xeon).", "r²SCAN single point, 2 runs (spin-polarised): 71 s (4 atoms, 2,025 k-points) and 20 min (8 atoms, 225 k-points, cell with vacuum) on 4 vCPUs (Intel Xeon).", "r²SCAN single point (32 atoms, 56 k-points, spin-polarised, cell with vacuum): 1.8 h on 32 vCPUs (Intel Xeon).", "r²SCAN single point (8 atoms, 1,008 k-points, spin-polarised): 69 s on 16 vCPUs (Intel Xeon).", "r²SCAN single point, with its SCF unconverged (32 atoms, 56 k-points, spin-polarised, cell with vacuum): 59 min on 16 vCPUs (Intel Xeon).", "Together these used 98 vCPU-hours.", "These runs were for 3 cuts of its faces together."]}}